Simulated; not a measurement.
{"formula": "As2Se3", "space_group": "P-3m1", "property": "shifts of the vibrations at Γ with pressure", "method": {"name": "harmonic modes at Γ, from force constants by displacements in r²SCAN+rVV10, in cells with 2% less and more volume, with the shape and atoms relaxed", "program": "The DFT code, with our own scripts for the modes and their slopes", "known_error": "In our tests on 14 insulators without moments, half of 62 measured slopes, all under 10 cm⁻¹ per GPa, were met within 0.4, and nine in ten within 1.1."}, "notes": ["A Grüneisen parameter is −d ln ν/d ln V, and a slope is that times the frequency over the bulk modulus, both at zero pressure and 0 K.", "Under 50 cm⁻¹ neither a Grüneisen parameter nor a slope counts as a value, since a small error in the forces can change them much.", "In our tests, two codes' Grüneisen parameters differed by up to 0.15 for lines above 170 cm⁻¹, and mostly by up to 0.4 for those from 90 to 150, and none under 90 was compared. For a line near 90 cm⁻¹ that pressure softens fast, they were −5.9 and −4.4.", "Polar modes are taken at their transverse frequencies.", "Wavevectors q are in the reciprocal axes of the conventional cell."], "caution": "Some of these results are doubtful; see the notes after them.", "structure": {"cell": {"a": 3.764, "c": 9.514}, "sites": [["As", "2d", "1/3", "2/3", 0.1845], ["Se", "1a", 0, 0, 0], ["Se", "2d", "1/3", "2/3", 0.6623]], "relaxed_in": "r²SCAN+rVV10", "starting_structure": "a calculated one from the Alexandria database"}, "values": {"highest_mode_slope_cm-1_per_GPa": 3.0, "highest_mode_gruneisen_parameter": 0.43, "least_gruneisen_parameter_of_modes_from_50_cm-1": 0.4, "modes": [{"frequency_cm-1": 45, "symmetry": "Eu", "allowed_in": "infrared", "gruneisen_parameter": null, "slope_cm-1_per_GPa": null, "kinetic_energy_and_motion": "As 61%, Se 39%; stretches As–Se"}, {"frequency_cm-1": 65, "symmetry": "Eg", "allowed_in": "Raman", "gruneisen_parameter": 1.5, "slope_cm-1_per_GPa": 2.7, "kinetic_energy_and_motion": "As 64%, Se 36%"}, {"frequency_cm-1": 103, "symmetry": "A1g", "allowed_in": "Raman", "gruneisen_parameter": 1.9, "slope_cm-1_per_GPa": 5.3, "kinetic_energy_and_motion": "Se 63%, As 37%"}, {"frequency_cm-1": 148, "symmetry": "Eu", "allowed_in": "infrared", "gruneisen_parameter": 0.5, "slope_cm-1_per_GPa": 2.1, "kinetic_energy_and_motion": "Se 100%"}, {"frequency_cm-1": 148, "symmetry": "Eg", "allowed_in": "Raman", "gruneisen_parameter": 0.5, "slope_cm-1_per_GPa": 2.2, "kinetic_energy_and_motion": "Se 64%, As 36%"}, {"frequency_cm-1": 164, "symmetry": "A2u", "allowed_in": "infrared", "gruneisen_parameter": 0.4, "slope_cm-1_per_GPa": 1.9, "kinetic_energy_and_motion": "Se 98%"}, {"frequency_cm-1": 231, "symmetry": "A2u", "allowed_in": "infrared", "gruneisen_parameter": 0.4, "slope_cm-1_per_GPa": 2.6, "kinetic_energy_and_motion": "As 59%, Se 41%; stretches As–Se"}, {"frequency_cm-1": 257, "symmetry": "A1g", "allowed_in": "Raman", "gruneisen_parameter": 0.43, "slope_cm-1_per_GPa": 3.0, "kinetic_energy_and_motion": "As 63%, Se 37%; stretches As–Se"}], "bulk_modulus_GPa": 36, "percent_change_of_axes_for_1_percent_of_volume": {"a": 0.18, "c": 0.65}}, "measured": ["Measured on As2Se3 (amorphous): bulk modulus 14.37 GPa (298 K, adiabatic).", "Measured on As2Se3 (amorphous): bulk modulus 14 GPa (adiabatic)."], "ground_state": {"method": "r²SCAN+rVV10", "program": "dft", "energy_above_hull_meV_per_atom": 39, "magnetic_order": "none"}, "notes_on_the_results": {"notes": ["Its harmonic spectrum, by frozen waves, has a mode of 61i cm⁻¹ at q = (1/4, 1/4, 0), so the crystal may distort at 0 K, and all of this is for the undistorted structure.", "The remaining notes are on the crystal's structure and ground state.", "The crystal lies 39 meV per atom above another structure of this formula, a measured one (COD 9011471) in space group P2_1/c.", "At its size, the gap in r²SCAN+rVV10 is typically 20 to 40% too narrow, by our tests, and can be under half the real one."]}, "run_times": {"this_property": ["r²SCAN+rVV10 relaxation in a fixed cell, 5 runs (5 atoms, 400 k-points): from 6 s (1 step) to 20 s (4 steps) on 4 vCPUs (AMD EPYC), summing to 79 s.", "r²SCAN+rVV10 relaxation in a fixed cell, 2 runs (5 atoms, 400 k-points, 1 step): 6 s each on 16 vCPUs (AMD EPYC).", "r²SCAN+rVV10 finite-difference Γ-point phonons with their ground state, 4 runs (5 atoms): from 15 s (400 k-points) to 1.9 min (1,701 k-points) on 16 vCPUs, summing to 4.5 min.", "Together these used 81 vCPU-minutes."]}}